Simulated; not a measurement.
{"formula": "Mn2Pd4InSb", "space_group": "R-3m", "property": "magnetic moments under pressure", "method": {"name": "r²SCAN, from cells of slightly less and more volume with the shape and atoms relaxed, at 0 K", "program": "dft", "known_error": "In our tests of r²SCAN on three strongly magnetic metals, the net moment's fall with pressure was within 12% of the measured one in two of them, but three times too small in YFe₂, and in 29 crystals whose d ln m/d ln V was 1 or more, another meta-GGA found no magnetic order in half, and typically differed by a factor of two in the rest."}, "notes": ["The values leave out spin–orbit coupling.", "The remaining notes are on the crystal's structure and ground state.", "r²SCAN can give a metal moments that are too large, or that the real one lacks, and can choose the wrong order."], "structure": {"cell": {"a": 4.525, "c": 22.189}, "sites": [["Mn", "6c", 0, 0, 0.2524], ["Pd", "6c", 0, 0, 0.1257], ["Pd", "6c", 0, 0, 0.3759], ["In", "3a", 0, 0, 0], ["Sb", "3b", 0, 0, 0.5]], "relaxed_in": "r²SCAN", "starting_structure": "a calculated one from the Materials Project"}, "values": {"log_moment_slope_with_log_volume": 0.28, "hydrostatic_bulk_modulus_GPa": 135}, "ground_state": {"method": "r²SCAN", "program": "dft", "energy_above_hull_meV_per_atom": 22, "magnetic_order": "ferromagnetic"}, "notes_on_the_results": {"notes": ["With 2% less and more volume (steps of 0.02 in ln V), and the shape and atoms relaxed, in the same magnetic order, the pressure changes by +2.83 and −2.56 GPa, which is a bulk modulus of 135 GPa. Each 1% of volume changes a by 0.33% and c by 0.34%.", "The integral of the spin density's size, which is 1.19 μB per atom, changes by −0.58% when squeezed and by +0.55% when stretched, so d ln m/d ln V is 0.28. The net moment changes by −0.061 and +0.057 μB per formula unit."]}, "run_times": {"this_property": ["r²SCAN relaxation in a fixed cell, 5 runs (8 atoms, 864 k-points, spin-polarised): from 19 s (2 steps) to 32 s (4 steps) on 16 vCPUs (AMD EPYC), summing to 2.2 min."]}}